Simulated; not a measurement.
{"material": "amorphous SiO₂/largely crystalline HfO₂ with an oxide layer of 50% Lu and 50% Sr", "family": "dipole layers between amorphous silica and largely crystalline hafnia", "design": {"dopant": "Sr", "codopant": "Lu", "share": 50}, "added_cations_1e14_per_cm2": {"Lu": 3.63, "Sr": 3.63}, "method": "Learned potentials made this structure. NEP89 quenched the two films, and PET-MAD relaxed them, and then, with every mass set to 25 u, melted the middle of the stack at 5000 K, held it at 3200 K for 4.5 ps, cooled it to 1400 K in 9 ps and then to 100 K, and relaxed it. r²SCAN at 500 eV (PAW, Γ point, dipole correction) then relaxed it for up to 12 steps, towards 0.12 eV/Å. Atoms tagged 0 stayed where the potentials put them, and those tagged 2 moved as one body. The undoped stacks' and crystalline oxides' values were calculated beforehand in the DFT code, with the same PAW files. A threshold shift is the vacuum step of a blank, which is the same stack with a layer of HfO₂, less this stack's.", "check_against_measurements": "This method missed its check: for six elements, differences between mean shifts were 0.32 V off, where 0.25 was allowed and predicting no change gives 0.44. That supports a large change's direction, and not its size. The other quantities are unchecked. No measured shift was compared for Lu. Measured with Sr alone, in other stacks: the most negative of five caps of unknown dose (Kirsch et al., Applied Physics Letters, 2008), whose shifts were 0.25 to 0.6 V in size (Sivasubramani et al., VLSI Symposium 2007).", "limits": "There is no silicon channel, gate metal or fixed charge, and the layer was put at the interface by hand. The potentials have no explicit long-range electrostatics. PET-MAD's energies favour large dipoles more than r²SCAN's do, so it probably exaggerates differences between layers. The slab's free faces can set its gap. The melt's height is fixed by an assumed volume for each oxide, which the added thickness mostly repeats.", "note": "This is one small glass. Its step scatters from glass to glass by 0.6 to 1.2 V, depending on the layer, so only the mean of many is a prediction. A state's shares are as the DFT code divides it among the atoms, and another division would give other shares.", "zero_of_the_shifts": "The blank only adds HfO₂ to HfO₂, which should shift nothing, yet its vacuum step lies 0.26 ± 0.05 V from that of the stack with no layer, for an unknown cause. So the zero of these shifts is unsure by about that much, and those from the blank were mostly more negative than the measured ones.", "threshold_shift_of_all_cells_V": {"mean": -0.801, "standard_error": 0.08, "cells": 128, "mean_from_the_stack_with_no_layer": -0.537}, "r2SCAN": {"vacuum_step_hafnia_less_silica_eV": -1.254, "slab_gap_eV": 4.168, "highest_filled_state_shares": {"O": 0.93, "Si": 0.01, "Hf": 0.02, "Lu": 0.03, "Sr": 0.01}, "lowest_empty_state_shares": {"O": 0.4, "Si": 0.0, "Hf": 0.6, "Lu": 0.0, "Sr": 0.0}, "threshold_shift_V": -0.69, "largest_force_left_eV_per_angstrom": 0.435, "dopants": {"Lu": {"effective_coordination_number": 4.96, "oxygen_bond_angstrom": 2.178, "share_of_its_oxygens_on_Si": 0.35, "share_of_its_oxygens_on_Hf": 0.65}, "Sr": {"effective_coordination_number": 4.98, "oxygen_bond_angstrom": 2.508, "share_of_its_oxygens_on_Si": 0.53, "share_of_its_oxygens_on_Hf": 0.47}}, "Si_O_Si_bridges": 44, "oxygens_on_one_Si": 8, "O_O_bonds": 0}, "structure_from_the_learned_potentials": {"cell_angstrom": [10.5, 10.5, 29.0], "elements": "O O O O O Si Si O Si Si Si Si O O O O O O Si O O O Si O Si Si O Si Si O O O O O O Si O O O O Si O O O O Si Si Si O O O Si Si Si O O O O O O O Si O O O Si O O Si Si O O Hf Hf O Hf Hf O Hf O O O O O Hf O O O O Hf O O Hf Hf Hf Hf Hf O Hf O O Hf Hf O O O O O O O O Hf O O Hf O Hf O O O O O Hf O O Hf O O O O O Hf O O O O Hf O Hf O O O Hf O Lu O Sr Lu Sr O O O Lu Sr O O Sr O Lu O O O", "tags": "111000101010110100111100010011000101110011101011010100111101110001110000212121122211121111122121111122212111222222222221211111122122211121121222111111111111111111", "positions_angstrom": [[7.772, 0.481, 10.253], [1.145, 8.271, 9.322], [7.466, 7.142, 14.638], [3.056, 2.138, 5.267], [9.836, 2.84, 7.56], [6.588, 8.017, 8.516], [8.771, 7.226, 13.631], [6.633, 6.939, 7.312], [2.75, 8.228, 9.268], [5.746, 5.693, 6.824], [6.052, 3.62, 11.272], [9.728, 3.36, 6.005], [9.585, 9.257, 10.375], [4.579, 1.054, 14.383], [7.892, 8.933, 8.362], [3.845, 1.355, 11.862], [4.562, 0.267, 6.434], [6.863, 2.815, 7.5], [7.51, 6.44, 10.846], [2.265, 3.258, 11.025], [7.072, 2.518, 11.924], [6.478, 7.361, 9.992], [1.737, 2.535, 6.101], [1.404, 1.349, 7.177], [3.181, 6.99, 6.68], [10.199, 5.632, 9.9], [0.522, 5.616, 8.509], [4.098, 9.515, 7.301], [9.85, 1.65, 13.497], [2.72, 7.197, 13.367], [2.936, 9.624, 8.452], [5.341, 8.984, 8.19], [10.031, 4.957, 6.13], [0.103, 2.295, 12.23], [1.696, 6.51, 6.279], [0.704, 2.852, 10.847], [3.378, 8.054, 10.757], [0.182, 6.737, 11.009], [3.284, 7.019, 8.314], [5.412, 4.876, 8.186], [4.587, 0.376, 12.92], [0.517, 1.75, 9.678], [6.78, 5.061, 11.349], [1.871, 3.975, 6.869], [4.693, 3.802, 12.133], [6.883, 3.196, 5.905], [0.365, 8.343, 10.725], [3.341, 2.873, 12.195], [3.531, 8.483, 6.178], [2.648, 3.065, 13.614], [0.426, 2.668, 5.145], [2.789, 8.346, 12.278], [5.512, 3.273, 8.3], [0.095, 1.511, 8.132], [8.624, 5.971, 9.741], [8.082, 7.291, 12.094], [10.349, 4.177, 10.554], [9.673, 8.464, 14.137], [6.562, 4.777, 5.776], [6.158, 0.13, 12.456], [8.659, 0.674, 12.858], [8.695, 10.03, 9.245], [9.449, 0.382, 8.035], [4.343, 6.039, 6.1], [8.344, 2.953, 5.297], [7.436, 0.916, 11.787], [5.632, 2.958, 9.859], [1.277, 8.954, 11.923], [0.892, 5.282, 6.971], [4.426, 1.811, 6.058], [4.299, 2.592, 7.481], [5.72, 2.302, 5.21], [7.273, 1.632, 23.425], [0.377, 2.538, 19.797], [2.02, 0.488, 23.844], [0.14, 7.949, 19.673], [3.773, 1.638, 23.425], [5.545, 9.302, 20.114], [8.948, 0.098, 18.389], [2.017, 5.742, 23.852], [0.27, 2.892, 21.846], [9.02, 8.181, 23.794], [0.259, 3.817, 18.291], [0.129, 9.157, 17.988], [3.748, 2.674, 19.651], [5.525, 0.488, 23.848], [9.138, 4.573, 16.579], [5.265, 6.435, 16.707], [5.618, 6.768, 19.809], [7.158, 2.656, 19.669], [7.144, 1.238, 17.973], [0.268, 5.417, 22.038], [3.768, 6.892, 23.422], [2.077, 10.446, 18.329], [9.021, 9.549, 22.316], [5.421, 5.305, 18.391], [7.362, 7.854, 19.763], [5.429, 4.026, 20.207], [9.096, 5.225, 18.515], [9.018, 6.768, 20.084], [9.018, 5.74, 23.855], [0.27, 1.634, 23.425], [5.522, 9.553, 22.319], [3.739, 1.188, 17.911], [5.52, 5.744, 23.852], [1.969, 9.002, 20.058], [2.07, 6.152, 16.213], [1.658, 3.321, 16.175], [7.273, 0.166, 22.027], [5.52, 2.93, 23.799], [9.021, 2.926, 23.808], [2.019, 9.555, 22.316], [2.017, 8.183, 23.788], [0.269, 8.143, 21.835], [7.271, 6.889, 23.424], [0.269, 0.17, 22.03], [9.02, 4.299, 22.333], [7.28, 2.889, 21.846], [5.516, 8.184, 23.794], [3.751, 9.125, 18.198], [3.771, 8.144, 21.836], [3.864, 3.967, 18.038], [1.993, 5.044, 17.772], [0.438, 6.321, 18.537], [5.452, 1.494, 19.837], [5.471, 10.478, 18.332], [2.042, 3.909, 20.173], [7.275, 8.139, 21.838], [3.769, 5.416, 22.039], [8.964, 1.553, 19.804], [3.774, 0.17, 22.032], [5.52, 4.304, 22.33], [2.022, 2.929, 23.8], [9.047, 0.304, 16.338], [8.96, 4.032, 20.174], [7.559, 6.577, 18.076], [0.268, 6.891, 23.422], [7.383, 9.171, 18.227], [3.88, 7.91, 19.772], [9.019, 0.483, 23.846], [9.074, 9.325, 20.145], [7.272, 5.416, 22.038], [2.017, 4.302, 22.329], [3.772, 2.892, 21.843], [6.815, 7.816, 16.501], [2.073, 10.215, 16.239], [6.943, 0.805, 15.261], [2.651, 1.676, 15.303], [1.369, 5.274, 14.114], [9.525, 5.806, 13.718], [9.047, 2.646, 14.492], [0.509, 0.976, 14.447], [10.174, 2.717, 16.466], [7.726, 4.692, 14.749], [7.055, 4.05, 18.224], [0.323, 1.22, 18.078], [3.529, 8.009, 15.759], [3.757, 9.487, 12.969], [0.09, 9.643, 15.601], [2.092, 1.341, 19.885], [5.676, 9.628, 16.382], [3.242, 6.324, 18.852]]}, "structure_after_r2SCAN": {"cell_angstrom": [10.5, 10.5, 29.0], "elements": "O O O O O Si Si O Si Si Si Si O O O O O O Si O O O Si O Si Si O Si Si O O O O O O Si O O O O Si O O O O Si Si Si O O O Si Si Si O O O O O O O Si O O O Si O O Si Si O O Hf Hf O Hf Hf O Hf O O O O O Hf O O O O Hf O O Hf Hf Hf Hf Hf O Hf O O Hf Hf O O O O O O O O Hf O O Hf O Hf O O O O O Hf O O Hf O O O O O Hf O O O O Hf O Hf O O O Hf O Lu O Sr Lu Sr O O O Lu Sr O O Sr O Lu O O O", "tags": "111000101010110100111100010011000101110011101011010100111101110001110000212121122211121111122121111122212111222222222221211111122122211121121222111111111111111111", "positions_angstrom": [[7.661, 0.464, 10.115], [1.107, 8.259, 9.29], [7.541, 6.84, 14.433], [3.056, 2.138, 5.267], [9.836, 2.84, 7.56], [6.588, 8.017, 8.516], [8.786, 6.72, 13.392], [6.633, 6.939, 7.312], [2.71, 8.223, 9.243], [5.746, 5.693, 6.824], [5.926, 3.494, 11.268], [9.728, 3.36, 6.005], [9.56, 9.284, 10.367], [4.572, 0.884, 14.272], [7.892, 8.933, 8.362], [3.659, 1.182, 11.81], [4.562, 0.267, 6.434], [6.863, 2.815, 7.5], [7.424, 6.273, 10.726], [2.098, 3.198, 11.21], [6.935, 2.364, 11.892], [6.434, 7.293, 9.946], [1.737, 2.535, 6.101], [1.404, 1.349, 7.177], [3.181, 6.99, 6.68], [10.125, 5.559, 9.851], [0.522, 5.616, 8.509], [4.098, 9.515, 7.301], [9.533, 1.408, 13.393], [2.623, 6.968, 13.188], [2.936, 9.624, 8.452], [5.341, 8.984, 8.19], [10.031, 4.957, 6.13], [-0.151, 2.191, 12.235], [1.696, 6.51, 6.279], [0.563, 2.774, 10.905], [3.347, 8.018, 10.712], [0.075, 6.702, 10.932], [3.284, 7.019, 8.314], [5.412, 4.876, 8.186], [4.458, 0.198, 12.818], [0.485, 1.707, 9.693], [6.638, 4.936, 11.244], [1.871, 3.975, 6.869], [4.584, 3.624, 12.158], [6.883, 3.196, 5.905], [0.301, 8.305, 10.683], [3.23, 2.691, 12.278], [3.531, 8.483, 6.178], [2.607, 2.785, 13.728], [0.426, 2.668, 5.145], [2.712, 8.206, 12.213], [5.512, 3.273, 8.3], [0.095, 1.511, 8.132], [8.539, 5.809, 9.618], [8.068, 7.097, 11.939], [10.287, 4.12, 10.532], [9.985, 7.689, 13.848], [6.562, 4.777, 5.776], [5.972, -0.066, 12.221], [8.462, 0.383, 12.677], [8.682, 10.034, 9.217], [9.449, 0.382, 8.035], [4.343, 6.039, 6.1], [8.344, 2.953, 5.297], [7.248, 0.772, 11.648], [5.526, 2.873, 9.835], [1.232, 8.885, 11.88], [0.892, 5.282, 6.971], [4.426, 1.811, 6.058], [4.299, 2.592, 7.481], [5.72, 2.302, 5.21], [7.02, 1.018, 23.127], [0.077, 1.958, 19.489], [1.767, -0.125, 23.546], [-0.074, 7.401, 19.427], [3.519, 1.025, 23.126], [5.231, 8.739, 19.872], [8.697, -0.496, 18.079], [1.764, 5.128, 23.554], [0.016, 2.278, 21.548], [8.767, 7.568, 23.496], [-0.008, 3.317, 18.092], [0.011, 8.66, 17.776], [3.505, 2.159, 19.324], [5.271, -0.125, 23.55], [9.124, 4.292, 16.305], [5.338, 5.974, 16.356], [5.448, 6.228, 19.428], [6.949, 2.172, 19.326], [6.987, 0.806, 17.607], [0.014, 4.804, 21.74], [3.514, 6.278, 23.124], [1.787, 9.863, 18.006], [8.767, 8.936, 22.017], [5.141, 4.811, 18.004], [7.161, 7.3, 19.487], [5.186, 3.467, 19.868], [8.902, 4.76, 18.28], [8.813, 6.189, 19.902], [8.764, 5.126, 23.557], [0.016, 1.021, 23.127], [5.268, 8.94, 22.021], [3.471, 0.759, 17.558], [5.266, 5.131, 23.553], [1.762, 8.404, 19.798], [1.902, 5.758, 15.966], [1.514, 2.961, 16.074], [7.019, -0.447, 21.729], [5.266, 2.317, 23.501], [8.768, 2.313, 23.509], [1.766, 8.942, 22.018], [1.763, 7.57, 23.49], [0.016, 7.53, 21.537], [7.017, 6.276, 23.126], [0.016, -0.443, 21.731], [8.766, 3.686, 22.034], [7.026, 2.276, 21.548], [5.263, 7.571, 23.496], [3.505, 8.656, 17.93], [3.517, 7.53, 21.538], [3.67, 3.431, 17.676], [1.772, 4.576, 17.463], [0.297, 5.805, 18.337], [5.234, 0.969, 19.479], [5.233, 9.97, 18.056], [1.83, 3.335, 19.873], [7.021, 7.525, 21.54], [3.516, 4.803, 21.741], [8.716, 0.966, 19.516], [3.52, -0.444, 21.734], [5.267, 3.691, 22.032], [1.768, 2.316, 23.501], [8.486, -1.071, 16.03], [8.681, 3.45, 19.894], [7.656, 6.312, 17.715], [0.015, 6.278, 23.123], [6.99, 8.779, 18.122], [3.674, 7.389, 19.483], [8.765, -0.13, 23.547], [8.842, 8.757, 19.818], [7.019, 4.802, 21.74], [1.764, 3.689, 22.03], [3.518, 2.278, 21.544], [6.835, 7.586, 16.223], [1.894, 9.793, 15.936], [6.837, 0.434, 15.072], [2.763, 1.337, 15.458], [1.164, 5.068, 13.811], [9.246, 5.191, 13.37], [8.607, 2.248, 14.435], [0.066, 0.684, 14.418], [10.047, 2.384, 16.179], [7.412, 4.403, 14.76], [6.902, 3.672, 17.912], [-0.067, 0.708, 17.608], [3.461, 7.573, 15.523], [3.66, 9.304, 12.983], [-0.077, 9.169, 15.238], [1.777, 0.772, 19.491], [5.419, 9.219, 16.109], [3.166, 5.789, 18.457]]}, "run_times": ["melt and quench of 2 cells with the learned potential PET-MAD, 64 runs (162 atoms): 1,963 to 6,374 s each on 4 vCPUs (AMD EPYC, Intel Xeon).", "r²SCAN relaxation, 128 runs (162 atoms): 132 to 959 s each on 16 vCPUs (AMD EPYC, Intel Xeon).", "HSE06 single point, 4 runs (162 atoms): 443 to 1,154 s each on 16 vCPUs (AMD EPYC, Intel Xeon)."]}